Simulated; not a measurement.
{"formula": "LaAgAl", "space_group": "Imm2", "property": "optical response and colour of a metal", "method": {"name": "r²SCAN", "program": "dft", "known_error": "In our tests on 21 metals, its reflectance near 633 nm missed the measured one by 4 percentage points in the median, but by 19 to 28 in copper, TiN and AuAl₂, and in an earlier test by 38 in VN."}, "notes": ["The spectrum is that of independent particles, without local fields or spin–orbit coupling. The free electrons' damping isn't calculated, but taken as 0.1 eV. The transitions between bands are smeared by 0.1 eV, and their lifetimes, which would smooth peaks and dips, are left out.", "A reflectance is a flat surface's at normal incidence, and the colour is that of its mirror reflection in daylight. They and ε are means over polarisations. The film is free-standing and has that mean ε, and the sunlight is AM1.5G. The sphere is far smaller than the wavelength, and a value for a range is a mean over photon energy.", "r²SCAN puts the filled d bands of Ag too high, so any transitions from them begin too low, in a true metal by some tenths of an eV. r²SCAN misplaces the f levels of La, so the transitions from or to them are unreliable.", "The lowest plasmon is taken as the first energy at which ε₁ rises through zero with an ε₂ under 2, or under 5 if that zero is sharp. The strongest peak of energy loss can lie far higher. Over 8 eV ε₁ often grazes zero, so the plasmon can be many eV wide, and another zero could have counted. Its energy hasn't been tested against measurement."], "caution": "The crystal's structure or ground state is in some doubt; see the notes after the results.", "structure": {"cell": {"a": 4.761, "b": 7.585, "c": 8.046}, "sites": [["La", "2a", 0, 0, 0], ["La", "2b", 0, 0.5, 0.0699], ["Ag", "4d", 0, 0.2143, 0.371], ["Al", "4d", 0, 0.3134, 0.7029]], "relaxed_in": "r²SCAN", "starting_structure": "a calculated one, made by putting other elements into a structure from the Materials Project or the Crystallography Open Database and relaxing it with the learned potential PET-OMat"}, "values": {"unscreened_plasma_energy_of_free_electrons_eV": 2.66, "least_unscreened_plasma_energy_over_polarisations_eV": 2.49, "polarisation_of_plasmon_and_onset": "along a", "lowest_plasmon_eV": 11.8, "interband_onset_eV": null, "reflectance_percent": {"450 nm": 55, "550 nm": 56, "633 nm": 58, "650 nm": 58}, "permittivity_at_633_nm": {"ε1": -3.9, "ε2": 20}, "interband_ε2": {"0.5 eV": 47, "0.75 eV": 50, "1 eV": 35, "1.25 eV": 32, "1.5 eV": 26, "2 eV": 20, "3 eV": 8.9, "5 eV": 6.7}, "plasmonic_quality_−ε1/ε2_at_633_nm": 0.19, "colour_CIELAB": {"L*": 80, "a*": 0, "b*": 1, "C*": 1}, "sunlight_absorbed_by_an_opaque_piece_percent": 42, "daylight_through_a_10_nm_film_percent": 25, "width_of_hyperbolic_range_eV": 0.0, "absorption_of_a_small_sphere_in_water_um2_per_um3": {"400 to 700 nm": 20, "700 to 1350 nm": 5.2}, "mean_interband_ε2_from_800_to_2500_nm": 38}, "ground_state": {"method": "r²SCAN", "program": "dft", "energy_above_hull_meV_per_atom": 0, "magnetic_order": "none"}, "notes_on_the_results": {"notes": ["The free electrons' plasma energy is 2.66 eV (2.9 along a, 2.6 along b and 2.5 along c). The plasmon is given for light polarised along a, where the crystal conducts best. That polarisation's ε₁ first rises through zero at 0.46 eV, but with an ε₂ of 53 that is too damped to count as a plasmon. The lowest zero that is sharp, or has little loss, is the plasmon at 11.80 eV.", "For light polarised along a, the ε₂ of the transitions between bands is already over 1 at 0.3 eV, the lowest energy that is looked at, so no onset is given. A clear window, in which it stays under 1 just above the plasmon, is looked for only where the plasmon lies under 5 eV.", "At 633 nm, depending on the polarisation, it reflects 57% along a, 55% along b and 61% along c, a contrast of 6 points.", "The absorption of a small sphere of it in water has no strong, clear peak between 0.5 and 5 eV, but rises to 68 μm² per μm³ by 5 eV. The sphere's plasmon needs ε₁ near −3.5 and a small ε₂.", "From 3.36 eV to 4.63 eV, ε₁ is negative for one polarisation and positive for another, and that is the widest of several such stretches. But to count as hyperbolic it has to be larger in size than ε₂ in both, and no such range is 0.05 eV wide. Within that stretch it comes nearest at 3.98 eV, where ε is −0.19 + 8.3i along a, −1.4 + 6.4i along b and 1.5 + 6.9i along c.", "The remaining notes are on the crystal's structure and ground state.", "Learned potentials relaxed some other structures of this formula and put them higher, and DFT didn't calculate them, so one may still be lower."]}, "run_times": {"this_property": ["r²SCAN single point with independent-particle optics (6 atoms, 500 k-points, 65 empty bands): 43 min on 4 vCPUs (AMD EPYC)."]}}